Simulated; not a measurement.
{"formula": "CaZn2", "space_group": "Imma", "property": "relaxed structure and ground state", "method": {"name": "HSEsol", "program": "dft", "in_general": "The crystal is relaxed with density functional theory in a plane-wave PAW code, using HSEsol, a hybrid of PBEsol with a quarter of exact exchange at short range, with spin. DFT starts from a learned potential's guess (PET-MAD or PET-OMat) where that lies near the starting structure, and from the starting structure too where the guess goes far. A few collinear magnetic orders are tried wherever a moment survives, and the relaxation keeps the starting symmetry unless such an order lowers it. All this is at 0 K, for perfectly ordered crystals, without zero-point energy, spin–orbit coupling, a Hubbard U or long-range dispersion forces. Here r²SCAN relaxes each crystal first and searches its magnetic orders. HSEsol then relaxes it again on a coarser k-mesh, and its energy is corrected to the usual mesh by the change that r²SCAN shows between the two. In HSE06, where we tested it, that leaves an error of about 2 meV per atom in an insulator, and up to 20 in a metal. Where both functionals give a crystal no moments and a gap of over 0.15 eV, and r²SCAN shows that the coarser mesh displaces its structure, that is corrected in the same way.", "caveats": ["HSEsol keeps HSE06's screening length, which HSE06's authors chose partly by its agreement with 13 solids' measured band gaps."]}, "notes": ["HSEsol began from r²SCAN's result, and ran on a coarser k-mesh. Its energy is corrected to the usual mesh by the change that r²SCAN shows between the two, which in a metal leaves it uncertain by 5 to 20 meV per atom."], "structure": {"cell": {"a": 4.565, "b": 7.307, "c": 7.475}, "sites": [["Ca", "4e", 0, 0.25, 0.051], ["Zn", "8h", 0, 0.0622, 0.6639]], "relaxed_in": "HSEsol", "starting_structure": "a calculated one from the Materials Project", "before_relaxation": {"space_group": "Imma", "cell": {"a": 4.549, "b": 7.343, "c": 7.431}, "sites": [["Ca", "4e", 0, 0.25, 0.0527], ["Zn", "8h", 0, 0.0642, 0.6635]]}}, "values": {"volume_Å3_per_atom": 20.78, "density_g_per_cm3": 4.55, "formation_energy_eV_per_atom": -0.256, "band_gap_eV": 0.0, "magnetic_order": "none"}, "notes_on_the_results": {"notes": ["Relaxed CaZn₂: space group Imma, 6 atoms in the primitive cell, 20.78 Å³ per atom, 4.55 g/cm³", "Neighbours: Ca has 12 Zn at 3.11 to 3.34 Å and 4 Ca (2 at 3.73 and 2 at 3.75 Å). Zn has 4 Zn (1 at 2.61, 2 at 2.62 and 1 at 2.74 Å) and 6 Ca at 3.11 to 3.34 Å.", "Formation energy: −0.256 eV per atom, from fcc Ca (space group Fm-3m) and hcp Zn (space group P6_3/mmc).", "Magnetism: no moments. No lower state with moments came from a search in r²SCAN.", "r²SCAN had relaxed the crystal to 20.61 Å³ per atom.", "Band gap (HSEsol): none, so it is a metal."]}, "run_times": {"this_calculation": ["r²SCAN single point, 12 runs: from 5 s (6 atoms, 144 k-points) to 21 s (6 atoms, 256 k-points, spin-polarised, light settings) on 4 vCPUs, summing to 2.5 min.", "r²SCAN single point (12 atoms, 128 k-points, spin-polarised, light settings): 8 s on 16 vCPUs (AMD EPYC).", "r²SCAN relaxation (6 atoms, 320 k-points, 5 steps): 9 s on 4 vCPUs (Intel Xeon 6975P-C).", "HSEsol relaxation (6 atoms, 144 k-points, 4 steps): 3.8 min on 16 vCPUs (Intel Xeon).", "Together these used 73 vCPU-minutes."]}}